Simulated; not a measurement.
{"formula": "Sc6In2C", "space_group": "Fm-3m", "property": "plasma frequency and Fermi velocity", "method": {"name": "r²SCAN", "program": "The DFT code and BoltzTraP2 26.3.1", "known_error": "In our tests on 28 metals, its plasma frequencies missed the measured ones by 13% in the median and were mostly too high, most of all in the magnets Fe and FeSn, at 1.7 and 2.6 times the measured."}, "notes": ["BoltzTraP2 interpolated the bands from 120 irreducible k-points. The sums over the Fermi surface are at 300 K, without spin–orbit coupling. The plasma frequency is Drude's, unscreened. All electrons are taken to have one mean free path λ, which isn't calculated. Correlations that make electrons heavier are left out.", "These are the figures of the magnetic order that is given, and can change much with that order."], "caution": "The crystal's structure or ground state is in some doubt; see the notes after the results.", "values": {"plasma_frequency_eV": 2.1, "rms_fermi_velocity_1e5_m_per_s": 2.44, "resistivity_times_mean_free_path_1e-16_ohm_m2": 28.5, "spin_polarisation_of_current_percent": 40}, "structure": {"cell": {"a": 9.085}, "sites": [["Sc", "24e", 0.2448, 0, 0], ["In", "8c", 0.25, 0.25, 0.25], ["C", "4a", 0, 0, 0]], "relaxed_in": "r²SCAN", "starting_structure": "a calculated one from the Alexandria database"}, "ground_state": {"method": "r²SCAN", "program": "dft", "energy_above_hull_meV_per_atom": 13, "magnetic_order": "ferromagnetic"}, "notes_on_the_results": {"notes": ["The mean plasma frequency is 1.76 eV for the majority spin and 1.15 eV for the minority spin, which add in squares. In these sums the two spins have 0.38 and 0.21 states per eV and atom, with root-mean-square velocities of 2.57 and 2.22 × 10⁵ m/s. With one relaxation time, the current's spin polarisation is 40%, in favour of the majority spin.", "The remaining notes are on the crystal's structure and ground state.", "DFT often gives a metal weak moments that the real one lacks, so this one's may not be real."]}, "run_times": {"this_property": ["r²SCAN single point with band energies (9 atoms, 8×8×8 k-mesh, bands at 22 k-points, spin-polarised): 22 s on 4 vCPUs (AMD EPYC).", "r²SCAN single point with band energies, 4 runs (9 atoms, 8×8×8 k-mesh, spin-polarised): from 11 s (bands at 47 k-points) to 24 s (bands at 120 k-points) on 16 vCPUs, summing to 77 s.", "BoltzTraP2, band interpolation and Boltzmann transport, 3 runs (9 atoms, 11 bands): from 4 s (47 irreducible k-points) to 5 s (120 irreducible k-points) on 4 vCPUs (Intel Xeon), summing to 14 s.", "Together these used 23 vCPU-minutes."]}}